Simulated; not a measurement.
{"formula": "Rb2Mn2C12O12·2H2O", "space_group": "P2_1/c", "property": "band gap", "method": {"name": "HSE06, without phonons or spin–orbit coupling", "program": "dft", "known_error": "In our tests on eight chalcogenides of divalent manganese, HSE06 missed the measured gap by 0.3 eV on average, and was about 1 eV too narrow in the one oxide."}, "notes": ["Excitations within a partly filled d shell can absorb light far below this gap.", "The remaining notes are on the crystal's structure and ground state.", "r²SCAN+rVV10 can choose the wrong magnetic order, or give one to a crystal that really has none."], "structure": {"cell": {"a": 8.369, "b": 10.937, "c": 9.347, "beta": 118.32}, "sites": [["Rb", "4e", 0.1247, 0.1785, 0.1326], ["Mn", "4e", 0.4178, 0.5985, 0.6817], ["H", "4e", 0.3808, 0.1093, 0.4828], ["H", "4e", 0.418, 0.2478, 0.5228], ["C", "4e", 0.0564, 0.5594, 0.9012], ["C", "4e", 0.1251, 0.6128, 0.7921], ["C", "4e", 0.1179, 0.0096, 0.6682], ["C", "4e", 0.1724, 0.5528, 0.0684], ["C", "4e", 0.2422, 0.0302, 0.8474], ["C", "4e", 0.3441, 0.6266, 0.1367], ["O", "4e", 0.0448, 0.6997, 0.7016], ["O", "4e", 0.2103, 0.5267, 0.4478], ["O", "4e", 0.2615, 0.5549, 0.7993], ["O", "4e", 0.3283, 0.7317, 0.0761], ["O", "4e", 0.3664, 0.1088, 0.8829], ["O", "4e", 0.3871, 0.1718, 0.559], ["O", "4e", 0.4899, 0.5845, 0.2482]], "relaxed_in": "r²SCAN+rVV10", "starting_structure": "a measured one from the Crystallography Open Database"}, "values": {"band_gap_eV": 3.39, "gap_type": "direct", "valence_top_at": "Γ", "conduction_bottom_at": "Γ", "least_direct_gap_eV": 3.39}, "ground_state": {"method": "r²SCAN+rVV10", "program": "dft", "energy_above_hull_meV_per_atom": 123, "band_gap_eV": 1.84, "magnetic_order": "antiferromagnetic"}, "run_times": {"this_property": ["HSE06 single point with band energies (68 atoms, 12 k-points, bands at 7 k-points, spin-polarised): 2.0 min on 32 vCPUs (AMD EPYC)."]}}